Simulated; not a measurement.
{"formula": "Li5ScO4", "space_group": "P2/m", "property": "relaxed structure and formation energy", "method": {"name": "r²SCAN", "program": "dft", "known_error": "On oxides and halides in our tests, it missed measured formation enthalpies by 0.07 eV per atom and volumes by 1% on average. Its competing phases and elements may have used any of our builds. Put on one zero, their energies agreed within 0.13 meV per atom in nine of ten, but about one magnetic run in fifty ended in another state."}, "notes": ["A learned potential took the relaxation's first steps, and DFT finished it. No distortion of lower symmetry was looked for, except any that an order of spins or orbitals brings, so the crystal may be unstable against one.", "The hull is built from a list of measured and predicted phases of these elements, in the same method. Most of those were relaxed by a learned potential and then loosely by DFT, which in a few left the potential's cell as it was.", "In our tests the cohesive energies of 22 transition metals missed by 0.4 eV per atom on average, and a compound carries its elements' errors in proportion.", "A label such as Li1 counts that element's sites, in the structure's order.", "The formation energy is relative to bcc Li, hcp Sc (ferromagnetic in r²SCAN, unlike the real metal; the moments lower that metal by about 40 meV per Sc atom) and O₂ molecules.", "Our list of phases has no other structure of this formula, so none was compared.", "The gap in r²SCAN is typically 20 to 30% too narrow, by our tests."], "values": {"formation_energy_eV_per_atom": -2.461, "energy_above_hull_meV_per_atom": 27, "cohesive_energy_eV_per_atom": 4.79, "band_gap_eV": 4.47, "gap_is_direct": true, "least_direct_gap_eV": 4.47, "density_g_per_cm3": 2.73, "volume_Å3_per_atom": 8.74, "magnetic_order": "none", "dimensions_of_bonding": 3, "is_polar": false, "nearest_neighbours_Å": {"Li–O": 1.85, "Sc–O": 2.1}, "neighbours": {"Li1": "6 O (2 at 2.14 and 4 at 2.30 Å) [LiO₆ octahedron, angles 86 to 94°]", "Li2": "4 O (2 at 1.87, 1 at 1.97 and 1 at 2.00 Å) [LiO₄ tetrahedron, angles 102 to 115°]", "Li3": "4 O (1 at 1.85, 2 at 2.00 and 1 at 2.04 Å) [LiO₄ tetrahedron, uneven bonds, angles 105 to 115°]", "Sc": "6 O (2 at 2.10 and 4 at 2.16 Å) [ScO₆ octahedron, angles 86 to 94°]", "O1": "5 Li (1 at 1.97, 3 at 2.00 and 1 at 2.14 Å) and 2 Sc at 2.16 Å", "O2": "6 Li (4 at 1.85 to 2.04 and 2 at 2.30 Å) and 1 Sc at 2.10 Å"}, "shortest_distances_of_other_pairs_Å": {"Li–Li": 2.24, "Li–Sc": 2.65, "Sc–Sc": 3.16}, "lowest_mixture_of_other_formulas": [{"formula": "Li2O", "space_group": "Fm-3m", "share_of_atoms": 0.6, "formation_energy_eV_per_atom": -1.982, "structure_is_from": "the Materials Project"}, {"formula": "LiScO2", "space_group": "I4_1/amd", "share_of_atoms": 0.4, "formation_energy_eV_per_atom": -3.247, "structure_is_from": "the Materials Project"}], "energy_above_that_mixture_meV_per_atom": 27}, "structure": {"cell": {"a": 5.155, "b": 3.162, "c": 5.363, "beta": 91.56}, "sites": [["Li", "1a", 0, 0, 0], ["Li", "2m", 0.3838, 0, 0.679], ["Li", "2n", 0.3507, 0.5, 0.1482], ["Sc", "1f", 0, 0.5, 0.5], ["O", "2m", 0.2283, 0, 0.3396], ["O", "2n", 0.2538, 0.5, 0.8138]], "relaxed_in": "r²SCAN", "before_relaxation": {"source": "a calculated one from the Open Quantum Materials Database", "space_group": "P2/m", "cell": {"a": 5.137, "b": 3.171, "c": 5.408, "beta": 91.15}, "sites": [["Li", "1a", 0, 0, 0], ["Li", "2m", 0.3829, 0, 0.6795], ["Li", "2n", 0.3506, 0.5, 0.1493], ["Sc", "1f", 0, 0.5, 0.5], ["O", "2m", 0.2303, 0, 0.341], ["O", "2n", 0.2501, 0.5, 0.8157]]}}, "notes_on_the_results": {"notes": ["Through its 6 O, Li1 shares edges with 8 Li and 4 Sc, and corners with 12 Li (Li–O–Li 119 to 171°). Through its 4 O, Li2 shares edges with 4 Li and 2 Sc, and corners with 10 Li (Li–O–Li 107 to 171°) and 2 Sc. Through its 4 O, Li3 shares edges with 5 Li and 1 Sc, and corners with 8 Li (Li–O–Li 105 to 122°) and 4 Sc. Through its 6 O, Sc shares edges with 10 Li and 2 Sc, and corners with 12 Li.", "The relaxed crystal is itself among the listed phases, one from OQMD.", "No moments survive from a start with parallel spins.", "The band gap is direct, at Γ."]}, "run_times": {"relaxation_and_ground_state": ["The learned potential PET-MAD, first guess at the structure, which DFT may not use (10 atoms): 13 s on 4 vCPUs (AMD EPYC).", "r²SCAN single point, 2 runs (10 atoms): 7 s (120 k-points, spin-polarised) and 8 s (400 k-points) on 4 vCPUs.", "r²SCAN relaxation (10 atoms, 120 k-points, 6 steps): 5 s on 4 vCPUs (Intel Xeon 6975P-C).", "r²SCAN single point with band energies, 2 runs (10 atoms, 90 k-points): 5 s (bands at 5 k-points) and 12 s (bands at 192 k-points) on 4 vCPUs.", "Together these used 3.3 vCPU-minutes."]}}